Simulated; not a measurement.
{"formula": "Nb4VSn2", "space_group": "R-3m", "property": "relaxed structure and formation energy", "method": {"name": "r²SCAN", "program": "dft", "known_error": "On magnetic metals in our tests, it missed measured formation enthalpies by 0.08 eV per atom and volumes by 2% on average. Its competing phases and elements may have used any of our builds. Put on one zero, their energies agreed within 0.13 meV per atom in nine of ten, but about one magnetic run in fifty ended in another state."}, "notes": ["A learned potential took the relaxation's first steps, and DFT finished it. No distortion of lower symmetry was looked for, except any that an order of spins or orbitals brings, so the crystal may be unstable against one.", "The values with spin–orbit coupling rest on a further run, with no atom moved and the spins started along c. All the others leave it out.", "The hull is built from a list of measured and predicted phases of these elements, in the same method. Most of those were relaxed by a learned potential and then loosely by DFT, which in a few left the potential's cell as it was.", "In our tests the cohesive energies of 22 transition metals missed by 0.4 eV per atom on average, and a compound carries its elements' errors in proportion.", "The states at the Fermi level are averaged over about 0.1 eV.", "A label such as Nb1 counts that element's sites, in the structure's order.", "The formation energy is relative to bcc Nb, bcc V and grey Sn.", "Our list of phases has no other structure of this formula, so none was compared.", "r²SCAN puts grey tin, the reference for Sn, about 0.1 eV per atom too far below white tin, the metal (against the real difference in Mehl et al., arXiv:2010.07168). So a metal's formation energy can be about 0.1 eV too high for each Sn atom, as our fit to measured intermetallics also finds, with a wide scatter. That changes its energy above the hull only where elemental Sn is a competing phase.", "r²SCAN can give a metal moments that are too large, or that the real one lacks, and can choose the wrong order."], "values": {"formation_energy_eV_per_atom": -0.115, "energy_above_hull_meV_per_atom": 96, "cohesive_energy_eV_per_atom": 5.39, "band_gap_eV": 0.0, "states_at_fermi_level_per_eV_per_atom": 0.55, "unenhanced_sommerfeld_coefficient_mJ_per_K2_per_mol_of_atoms": 1.29, "density_g_per_cm3": 8.45, "volume_Å3_per_atom": 18.52, "magnetic_order": "ferromagnetic", "kind_of_order_is_decided_in_this_method": true, "net_moment_μB_per_formula_unit": 1.28, "formation_energy_with_spin_orbit_eV_per_atom": -0.115, "band_gap_with_spin_orbit_eV": 0.0, "states_at_fermi_level_with_spin_orbit_per_eV_per_atom": 0.54, "dimensions_of_bonding": 3, "is_polar": false, "nearest_neighbours_Å": {"Nb–V": 2.69, "Nb–Nb": 2.76, "Nb–Sn": 2.87}, "neighbours": {"Nb1": "1 V at 2.69 Å, 9 Nb (3 at 2.83, 3 at 3.03 and 3 at 3.40 Å) and 4 Sn (1 at 2.89 and 3 at 3.16 Å)", "Nb2": "7 Nb (1 at 2.76, 3 at 2.83 and 3 at 3.40 Å), 4 Sn (3 at 2.87 and 1 at 3.06 Å) and 3 V at 3.36 Å", "V": "8 Nb (2 at 2.69 and 6 at 3.36 Å) and 6 Sn at 2.94 Å", "Sn": "8 Nb at 2.87 to 3.16 Å and 3 V at 2.94 Å"}, "shortest_distances_of_other_pairs_Å": {"Sn–Sn": 3.5}, "lowest_mixture_of_other_formulas": [{"formula": "Nb3Sn", "space_group": "Pm-3n", "share_of_atoms": 0.698, "formation_energy_eV_per_atom": -0.226, "structure_is_from": "the Materials Project"}, {"formula": "V2Sn", "space_group": "I4/mmm", "share_of_atoms": 0.214, "formation_energy_eV_per_atom": -0.17, "structure_is_from": "OQMD"}, {"formula": "Nb6Sn5", "space_group": "Immm", "share_of_atoms": 0.087, "formation_energy_eV_per_atom": -0.183, "structure_is_from": "the Materials Project"}], "energy_above_that_mixture_meV_per_atom": 96}, "structure": {"cell": {"a": 4.733, "c": 20.046}, "sites": [["Nb", "6c", 0, 0, 0.1343], ["Nb", "6c", 0, 0, 0.4311], ["V", "3a", 0, 0, 0], ["Sn", "6c", 0, 0, 0.2787]], "relaxed_in": "r²SCAN", "before_relaxation": {"source": "a calculated one from the Alexandria database", "space_group": "R-3m", "cell": {"a": 4.762, "c": 19.984}, "sites": [["Nb", "6c", 0, 0, 0.1336], ["Nb", "6c", 0, 0, 0.4313], ["V", "3a", 0, 0, 0], ["Sn", "6c", 0, 0, 0.2795]]}}, "run_times": {"relaxation_and_ground_state": ["The learned potential PET-OMat, first guess at the structure, which DFT may not use (7 atoms): 7 s on 4 vCPUs (Intel Xeon).", "r²SCAN single point, 3 runs (7 atoms): from 8 s (392 k-points, light settings) to 14 s (392 k-points, spin-polarised, light settings) on 4 vCPUs (Intel Xeon), summing to 31 s.", "r²SCAN single point, 7 runs (spin-polarised): from 8 s (14 atoms, 196 k-points, light settings) to 61 s (28 atoms, 400 k-points, light settings) on 16 vCPUs, summing to 2.7 min.", "r²SCAN relaxation, 2 runs (spin-polarised, 6 steps): 11 s (7 atoms, 320 k-points) and 19 s (14 atoms, 169 k-points) on 16 vCPUs.", "r²SCAN single point with band energies (7 atoms, 864 k-points, bands at 168 k-points, spin-polarised): 12 s on 16 vCPUs (AMD EPYC).", "r²SCAN single point with density of states (7 atoms, 196 k-points, 1,568-point k-mesh for the density of states, spin-polarised): 10 s on 16 vCPUs (Intel Xeon).", "r²SCAN+SOC single point with density of states (7 atoms, 196 k-points, 1,568-point k-mesh for the density of states): 21 s on 16 vCPUs (AMD EPYC).", "Together these used 65 vCPU-minutes."]}}